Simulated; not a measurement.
{"formula": "MgHgZn2Se4", "space_group": "I-42m", "property": "point defect", "of": {"defect": "Mg on Zn's site"}, "method": {"name": "r²SCAN+rVV10 supercell at one k-point, searched from several starting structures in PBEsol, corrected for its size, and set against HSE06's band edges", "program": "VASP 6.6.1, with our DFT code for the band edges and the permittivity, and pydefect 0.10.1 for the correction"}, "notes": ["Charges from +2 to −2 were calculated, in a supercell of 48 atoms whose images lie 10.9 Å apart. There, at one mean-value k-point, away from Γ, VASP relaxed 15 defect structures with PBEsol, and then, with r²SCAN+rVV10, the best at each charge that the defect held. A relaxation stops, often at its first step in the second functional, once it is predicted to gain under 4 meV more in the first or 8 meV in the second, and that gain is counted. One that runs out of steps may have up to 50 meV left. The size correction (after Kumagai and Oba) uses a static permittivity of 10.7 to 10.8 by axis.", "An electron that might trap itself beside it wasn't sought. Only the nearest neighbours are listed, so longer bonds may be left out.", "The remaining notes are on the crystal's structure and ground state.", "The gap in r²SCAN+rVV10 is typically 20 to 30% too narrow, by our tests.", "With spin–orbit coupling a gap in r²SCAN+rVV10 is usually too narrow, so it needn't be nearer the real one than the gap without."], "caution": "Some of these results are doubtful; see the notes after them.", "structure": {"cell": {"a": 5.789, "c": 11.845}, "sites": [["Mg", "2a", 0, 0, 0], ["Hg", "2b", 0, 0, 0.5], ["Zn", "4d", 0, 0.5, 0.25], ["Se", "8i", 0.2421, 0.2421, 0.1352]], "relaxed_in": "r²SCAN+rVV10", "starting_structure": "a calculated one from the Alexandria database"}, "values": {"host_band_gap_eV": 1.98, "stable_charges": [0], "transition_levels": [], "formation_energy_with_fermi_level_at_valence_band_top_eV": {"0": 0.01}, "formation_energy_with_fermi_level_in_mid_gap_eV": 0.01, "growth_for_these_energies": {"favours_the_defect": "most", "chemical_potentials_from_elements_at_0_K_eV": {"Mg": -2.44, "Zn": -1.15}, "in_equilibrium_with": ["the phases into which the crystal would decompose, in its place", "solid MgSe from the Materials Project", "solid ZnSe from the Materials Project"]}}, "ground_state": {"method": "r²SCAN+rVV10", "program": "our DFT code", "energy_above_hull_meV_per_atom": 29, "magnetic_order": "none"}, "notes_on_the_results": {"notes": ["Aligned by the mean electrostatic potential, HSE06's valence-band top lies 0.30 eV below r²SCAN+rVV10's, and its conduction-band bottom 0.23 eV above r²SCAN+rVV10's, whose gap is 1.44 eV with the supercell's settings. These values leave out spin–orbit coupling, which narrows the ground state's gap by 0.11 eV. Unless it is said below, a deep level stays put while those edges move, so its depth changes by that edge's shift.", "The defect is neutral at every Fermi level, with no level in the gap.", "At a charge of 0, it has 4 Se at 2.56 Å, where Zn had 4 Se at 2.46 Å.", "These energies put the crystal 29 meV per atom above its competing phases of other formulas, which is within the functional's error, so it is taken as level with them, which narrows the chemical potentials' range or fixes them.", "With the Fermi level at the valence-band top, the formation energy is 1.10 eV at a charge of +2. By these runs that charge is never stable, and in a larger cell the defect may not keep it."], "on_the_method": {"known_error": "This sort of defect wasn't checked systematically, but donors' levels deeper than 0.1 eV were 0.4 eV from measured ones on average, and anion vacancies' 0.6 eV; formation energies were 0.5 eV off for Schottky and Frenkel pairs, nearly all in halides, and a like calculation of neutral oxygen vacancies was 0.8 eV off."}}, "run_times": {"this_property": ["Our DFT code, r²SCAN single point, 2 runs (8 atoms): 5 s (75 k-points) and 17 s (200 k-points) on 4 vCPUs (AMD EPYC).", "Our DFT code, r²SCAN single point with band energies, 2 runs (8 atoms, 75 k-points): 11 s (bands at 3 k-points) and 13 s (bands at 49 k-points) on 4 vCPUs (AMD EPYC).", "Our DFT code, HSE06 single point (8 atoms, 75 k-points): 39 s on 16 vCPUs (AMD EPYC).", "Our DFT code, r²SCAN single point with band energies (8 atoms, 5×5×5 k-mesh, bands at 4 k-points): 11 s on 4 vCPUs (AMD EPYC).", "Our DFT code, r²SCAN DFPT Γ-point phonons, permittivity and Born charges with their ground state (8 atoms, 147 k-points, further k-points of its own for the field's response): 54 s on 16 vCPUs (AMD EPYC).", "pydefect, finite-size charge corrections, 14 runs: 2 to 4 s each on 4 vCPUs (AMD EPYC), summing to 40 s.", "Its runs, timed or not, include those on the perfect crystal, and any on an element, but not those behind its hull of competing phases."]}}